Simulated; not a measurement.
{"formula": "Cs4HTeBr", "space_group": "I4mm", "property": "band gap", "method": {"name": "HSE06, without phonons or spin–orbit coupling, but for the values that name the coupling", "program": "dft", "known_error": "In our tests on 150 semiconductors to which it gave 1 to 4 eV, HSE06 missed the measured gap by 0.3 eV on average, and was up to about 1 eV too narrow in ionic ones."}, "notes": ["The change that spin–orbit coupling makes to the gap is from HSE06 made self-consistent with it.", "In our tests on 16 gaps under 4 eV, HSE06 with the coupling was 0.2 eV narrower than measured on average, and it can be 1 eV narrower in an ionic crystal."], "values": {"band_gap_eV": 2.76, "gap_type": "direct", "valence_top_at": "Γ", "conduction_bottom_at": "Γ", "least_direct_gap_eV": 2.76, "band_gap_with_spin_orbit_eV": 2.52, "least_direct_gap_with_spin_orbit_eV": 2.52}, "structure": {"cell": {"a": 5.596, "c": 19.62}, "sites": [["Cs", "2a", 0, 0, 0], ["Cs", "2a", 0, 0, 0.3522], ["Cs", "4b", 0, 0.5, 0.1719], ["H", "2a", 0, 0, 0.2035], ["Te", "2a", 0, 0, 0.5404], ["Br", "2a", 0, 0, 0.8108]], "relaxed_in": "r²SCAN+rVV10", "starting_structure": "a calculated one from the Alexandria database"}, "ground_state": {"method": "r²SCAN+rVV10", "program": "dft", "energy_above_hull_meV_per_atom": 59, "band_gap_eV": 2.3, "band_gap_with_spin_orbit_eV": 2.09, "magnetic_order": "none"}, "run_times": {"this_property": ["HSE06 single point with band energies (7 atoms, 32 k-points, bands at 3 k-points): 19 s on 16 vCPUs (Intel Xeon).", "HSE06 single point (7 atoms, 3×3×3 k-mesh): 22 s on 16 vCPUs (Intel Xeon).", "HSE06+SOC single point (7 atoms, 3×3×3 k-mesh): 23 s on 16 vCPUs (AMD EPYC).", "Together these used 17 vCPU-minutes."]}}